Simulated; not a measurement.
{"formula": "Ca3GeO", "space_group": "Pnma", "property": "large polarons", "method": {"name": "r²SCAN, by Fröhlich's model and Feynman's solution of it, from the band masses, the Born charges and the vibrations at Γ", "program": "dft", "known_error": "In our tests on six simple semiconductors and halides, the electrons' coupling lay within 20% of the value that follows from measurements in five (listed by Devreese, arXiv:cond-mat/0004497) and was half of it in CuCl (whose measured phonon we took from memory), and holes, edges of d or f bands and compounds of Pb, Bi or Po weren't tested."}, "notes": ["Masses are in electron masses, at the polar phonons' energy from each band edge, and α is the Fröhlich coupling. The model leaves out short-range forces, which can trap a carrier whatever its α."], "caution": "Some of these results are doubtful; see the notes after them.", "structure": {"cell": {"a": 6.649, "b": 9.413, "c": 6.669}, "sites": [["Ca", "4c", 0.002, 0.25, 0.0383], ["Ca", "8d", 0.2351, 0.0195, 0.7351], ["Ge", "4c", 0.4933, 0.25, 0.9989], ["O", "4a", 0, 0, 0]], "relaxed_in": "r²SCAN", "starting_structure": "a calculated one from the Alexandria database"}, "values": {"electron_frohlich_coupling": 0.38, "electron_polaron_binding_meV": 11, "electron_polaron_mass_m_e": 0.16, "hole_frohlich_coupling": 0.383, "hole_polaron_binding_meV": 12, "hole_polaron_mass_m_e": 0.17, "mean_longitudinal_polar_phonon_meV": 30}, "ground_state": {"method": "r²SCAN", "program": "dft", "energy_above_hull_meV_per_atom": 0, "magnetic_order": "none"}, "notes_on_the_results": {"notes": ["ε∞ is 12.95 and ε₀ is 29.2, and 1/ε∞ − 1/ε₀, as a mean over directions, is 0.0430. The longitudinal polar modes that screen most lie between 20 and 48 meV.", "Electrons, at Γ: the conductivity mass is 0.15, and α uses ⟨√m⟩² = 0.16, over 2 bands. Summed over the polar modes, α is 0.38, and with a mean phonon of 30 meV the length √(ħ/2mω) is 27.8 Å. The polaron is bound by 11.4 meV, and its mass is 0.16. By direction and band, the masses run from about 0.063 to 0.83 or more, so one mass stands for them only roughly.", "Holes, at Γ: the conductivity mass is 0.15, and α uses ⟨√m⟩² = 0.17, over 3 bands. Summed over the polar modes, α is 0.38, and with a mean phonon of 30 meV the length √(ħ/2mω) is 27.6 Å. The polaron is bound by 11.5 meV, and its mass is 0.17. By direction and band, the masses run from about 0.064 to 0.46 or more, so one mass stands for them only roughly.", "Each band within 0.12 eV of an edge is calculated out to 0.4 Å⁻¹ from it, and interpolated smoothly between the calculated directions. The conductivity mass is from the carriers' mean squared speed in those bands, by Boltzmann's weights. Their kT is set to two fifths of the phonons' energy, so that a parabolic band's current would be carried at that energy.", "For the coupling and the range of masses, a band is taken as a parabola in each direction, which understates α and the polaron's mass where it flattens further out. Where it doesn't reach the phonons' energy, the parabola is fitted where it comes nearest to that, and is rough. In the coupling, a split-off band counts by its Boltzmann factor at 300 K, or is left out if it's over 0.04 eV away and flat in some direction. A polaron's mass is the conductivity mass times the factor that Feynman's whole solution gives for the ellipsoid that best fits its band.", "With so narrow a calculated gap, ε∞ and a light band's mass can be far off, and the polarons' values with them.", "The remaining notes are on the crystal's structure and ground state.", "In r²SCAN, a gap as narrow as this crystal's is often half the real one, or less."]}, "run_times": {"this_property": ["r²SCAN DFPT Γ-point phonons, permittivity and Born charges with their ground state (20 atoms, 96 k-points, 567-point k-mesh for the density and further k-points of its own for the field's response): 26 min on 16 vCPUs (Intel Xeon).", "r²SCAN single point with band energies (20 atoms, 72 k-points, bands at 56 k-points): 19 s on 16 vCPUs (Intel Xeon).", "r²SCAN single point with band energies (20 atoms, 72 k-points, bands at 274 k-points): 2.1 min on 4 vCPUs (Intel Xeon).", "Together these used 7.2 vCPU-hours."]}}